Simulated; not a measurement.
{"material": "amorphous Ga₀.₈Mg₀.₂O₁.₄ on GaN", "family": "amorphous insulators on GaN and silicon carbide", "design": {"channel": "GaN", "host": "Ga", "guest": "Mg", "share": 0.2, "nitrogen": 0}, "what": "one periodic stack of amorphous Ga₀.₈Mg₀.₂O₁.₄ and GaN(0001), with two interfaces", "formula": "Ga164Mg11H18N120O86", "method": "Quenched from the melt with the learned potential PET-MAD, and partly relaxed in r²SCAN with the channel's inner planes held. The barriers use this stack's line-up, HSE06 edges for the channel, and dielectric-dependent PBE0 edges for the vibrating glass. The channel is two mirrored halves, whose backs are capped with hydrogen and face each other across a gap.", "check_against_measurements": {"summary": "Barriers for holes were compared with 18 photoemission values from three groups, mostly of simple oxides on GaN. A change of insulator within one group's values was 0.63 eV off, against 1.03 eV for predicting no change, but among the metal oxides alone it was hardly better than predicting no change. Barriers for electrons failed the same check (1.6 eV off, no better than no change), and oxynitrides, the interface's own dipole and the other properties are unchecked.", "properties": {"barrier for holes": {"bar": "missed, with an error in a change of 0.63 eV, where 0.5 was allowed and predicting no change gives 1.03", "least_change_taken_as_resolved": "0.65 eV"}}, "failed": {"barrier for electrons": "an error in a change of 1.63 eV, against a bar of 0.50 and 1.60 for predicting no change"}}, "known_limit": "Against 12 measured cases on GaN and SiC, ten of this method's conduction edges were within about 0.8 eV, as often high as low. MgO's was about 3 eV too low, and that of an oxide of Al and Ti 1.5 eV too high. So a change in the barrier for electrons between insulators was no better than predicting none.", "caveats": ["By our own rule, a cell is partly crystallised if its cations' strongest Bragg peak is over half a perfect crystal's. Glassy ones have 0.15 to 0.4 of it, and some lie between.", "The hybrid's gaps of these glasses can miss those of real films by about 2 eV either way. Silica's is 9.9 eV against a measured 8.9 (Afanas'ev and Stesmans, 2000), and MgO's barriers on GaN are 2.3 eV for holes and 0.1 for electrons, against a measured 1.2 and 2.8 (Supardan and colleagues, 2019)."], "against_photoemission": "This very pair wasn't compared. In the check's Ga₂O₃ on GaN, the insulator's conduction edge over the channel's valence edge is 0.38 eV below one group's measured value, and the barrier for holes is within 0.1 eV of one group's measured value. This design may miss by another amount.", "quench_ps": 13.8, "partly_crystallised": false, "strongest_bragg_peak_of_the_cations": 0.227, "barriers_ev": {"electrons": 0.644, "holes": 1.103}, "r2scan_gap_at_one_k_point_ev": 1.614, "largest_force_left_ev_angstrom": 0.178, "structure_from_learned_potential": {"lattice_angstrom": [[9.567, 5.524, 0.0], [-9.567, 5.524, 0.0], [0.0, 0.0, 48.256]], "sites_fractional": [["Ga", 0.9987, 0.4992, 0.5807], ["Ga", 0.1664, 0.8307, 0.5801], ["Ga", 0.9985, 0.9983, 0.5805], ["Ga", 0.1648, 0.3286, 0.5819], ["Ga", 0.3327, 0.6666, 0.5819], ["Ga", 0.3314, 0.1623, 0.5806], ["Ga", 0.4975, 0.4956, 0.5812], ["Ga", 0.6643, 0.8269, 0.5816], ["Ga", 0.5029, 0.9999, 0.5813], ["Ga", 0.6706, 0.3334, 0.5814], ["Ga", 0.8295, 0.6613, 0.5807], ["Ga", 0.8359, 0.1642, 0.5803], ["N", 0.1663, 0.6644, 0.5676], ["N", 0.335, 0.9979, 0.5681], ["N", 0.1671, 0.1658, 0.5671], ["N", 0.3312, 0.498, 0.5691], ["N", 0.4998, 0.8315, 0.5682], ["N", 0.5007, 0.3299, 0.5688], ["N", 0.6633, 0.6613, 0.5676], ["N", 0.8296, 0.9945, 0.568], ["N", 0.669, 0.1663, 0.5678], ["N", 0.8335, 0.4982, 0.5673], ["N", 0.9972, 0.8287, 0.5681], ["N", 0.0019, 0.3335, 0.5683], ["Ga", 0.1669, 0.6663, 0.5274], ["Ga", 0.3339, 0.9999, 0.5275], ["Ga", 0.1668, 0.1669, 0.5273], ["Ga", 0.3329, 0.4998, 0.5281], ["Ga", 0.5, 0.8331, 0.5279], ["Ga", 0.5004, 0.333, 0.5279], ["Ga", 0.6662, 0.6661, 0.5275], ["Ga", 0.8325, 0.9989, 0.5276], ["Ga", 0.6669, 0.1667, 0.5276], ["Ga", 0.8333, 0.4998, 0.5273], ["Ga", 0.9994, 0.8326, 0.5276], ["Ga", 0.0007, 0.3336, 0.5276], ["N", 0.0, 0.5, 0.5143], ["N", 0.1667, 0.8333, 0.5143], ["N", 0.0, 0.0, 0.5143], ["N", 0.1667, 0.3333, 0.5143], ["N", 0.3333, 0.6667, 0.5143], ["N", 0.3333, 0.1667, 0.5143], ["N", 0.5, 0.5, 0.5143], ["N", 0.6667, 0.8333, 0.5143], ["N", 0.5, 0.0, 0.5143], ["N", 0.6667, 0.3333, 0.5143], ["N", 0.8333, 0.6667, 0.5143], ["N", 0.8333, 0.1667, 0.5143], ["Ga", 0.0, 0.5, 0.4738], ["Ga", 0.1667, 0.8333, 0.4738], ["Ga", 0.0, 0.0, 0.4738], ["Ga", 0.1667, 0.3333, 0.4738], ["Ga", 0.3333, 0.6667, 0.4738], ["Ga", 0.3333, 0.1667, 0.4738], ["Ga", 0.5, 0.5, 0.4738], ["Ga", 0.6667, 0.8333, 0.4738], ["Ga", 0.5, 0.0, 0.4738], ["Ga", 0.6667, 0.3333, 0.4738], ["Ga", 0.8333, 0.6667, 0.4738], ["Ga", 0.8333, 0.1667, 0.4738], ["N", 0.1667, 0.6667, 0.4605], ["N", 0.3333, 1.0, 0.4605], ["N", 0.1667, 0.1667, 0.4605], ["N", 0.3333, 0.5, 0.4605], ["N", 0.5, 0.8333, 0.4605], ["N", 0.5, 0.3333, 0.4605], ["N", 0.6667, 0.6667, 0.4605], ["N", 0.8333, 1.0, 0.4605], ["N", 0.6667, 0.1667, 0.4605], ["N", 0.8333, 0.5, 0.4605], ["N", 0.0, 0.8333, 0.4605], ["N", 1.0, 0.3333, 0.4605], ["Ga", 0.1667, 0.6667, 0.42], ["Ga", 0.3333, 1.0, 0.42], ["Ga", 0.1667, 0.1667, 0.42], ["Ga", 0.3333, 0.5, 0.42], ["Ga", 0.5, 0.8333, 0.42], ["Ga", 0.5, 0.3333, 0.42], ["Ga", 0.6667, 0.6667, 0.42], ["Ga", 0.8333, 1.0, 0.42], ["Ga", 0.6667, 0.1667, 0.42], ["Ga", 0.8333, 0.5, 0.42], ["Ga", 0.0, 0.8333, 0.42], ["Ga", 1.0, 0.3333, 0.42], ["N", 0.0, 0.5, 0.4067], ["N", 0.1667, 0.8333, 0.4067], ["N", 0.0, 0.0, 0.4067], ["N", 0.1667, 0.3333, 0.4067], ["N", 0.3333, 0.6667, 0.4067], ["N", 0.3333, 0.1667, 0.4067], ["N", 0.5, 0.5, 0.4067], ["N", 0.6667, 0.8333, 0.4067], ["N", 0.5, 0.0, 0.4067], ["N", 0.6667, 0.3333, 0.4067], ["N", 0.8333, 0.6667, 0.4067], ["N", 0.8333, 0.1667, 0.4067], ["Ga", 0.0, 0.5, 0.3661], ["Ga", 0.1667, 0.8333, 0.3661], ["Ga", 0.0, 0.0, 0.3661], ["Ga", 0.1667, 0.3333, 0.3661], ["Ga", 0.3333, 0.6667, 0.3661], ["Ga", 0.3333, 0.1667, 0.3661], ["Ga", 0.5, 0.5, 0.3661], ["Ga", 0.6667, 0.8333, 0.3661], ["Ga", 0.5, 0.0, 0.3661], ["Ga", 0.6667, 0.3333, 0.3661], ["Ga", 0.8333, 0.6667, 0.3661], ["Ga", 0.8333, 0.1667, 0.3661], ["N", 0.1667, 0.6667, 0.3529], ["N", 0.3333, 1.0, 0.3529], ["N", 0.1667, 0.1667, 0.3529], ["N", 0.3333, 0.5, 0.3529], ["N", 0.5, 0.8333, 0.3529], ["N", 0.5, 0.3333, 0.3529], ["N", 0.6667, 0.6667, 0.3529], ["N", 0.8333, 1.0, 0.3529], ["N", 0.6667, 0.1667, 0.3529], ["N", 0.8333, 0.5, 0.3529], ["N", 0.0, 0.8333, 0.3529], ["N", 1.0, 0.3333, 0.3529], ["H", 0.3333, 1.0, 0.3317], ["H", 0.1667, 0.1667, 0.3317], ["H", 0.3333, 0.5, 0.3317], ["H", 0.5, 0.8333, 0.3317], ["H", 0.6667, 0.6667, 0.3317], ["H", 0.6667, 0.1667, 0.3317], ["H", 0.8333, 0.5, 0.3317], ["H", 0.0, 0.8333, 0.3317], ["H", 1.0, 0.3333, 0.3317], ["Ga", 0.0047, 0.5066, 0.9977], ["Ga", 0.1704, 0.8368, 0.0021], ["Ga", 0.0024, 0.0007, 0.9998], ["Ga", 0.1724, 0.3379, 0.0002], ["Ga", 0.337, 0.6685, 0.0], ["Ga", 0.3362, 0.1679, 0.0012], ["Ga", 0.4984, 0.4949, 0.9998], ["Ga", 0.672, 0.8328, 0.0013], ["Ga", 0.5056, 0.0044, 0.0021], ["Ga", 0.6701, 0.3308, 0.0013], ["Ga", 0.8335, 0.6646, 0.0001], ["Ga", 0.8407, 0.168, 0.9973], ["N", 0.1709, 0.6691, 0.0134], ["N", 0.3379, 0.0031, 0.0143], ["N", 0.1693, 0.169, 0.0133], ["N", 0.3374, 0.5026, 0.0134], ["N", 0.5046, 0.8351, 0.0132], ["N", 0.5028, 0.3324, 0.0142], ["N", 0.6656, 0.6627, 0.0131], ["N", 0.8364, 0.0005, 0.0132], ["N", 0.6756, 0.1676, 0.0135], ["N", 0.8372, 0.5005, 0.0127], ["N", 0.9987, 0.8323, 0.0135], ["N", 0.0048, 0.3393, 0.0119], ["Ga", 0.1668, 0.6662, 0.0537], ["Ga", 0.334, 0.0007, 0.0544], ["Ga", 0.1668, 0.167, 0.0538], ["Ga", 0.334, 0.5003, 0.0538], ["Ga", 0.5004, 0.8332, 0.0538], ["Ga", 0.5004, 0.3333, 0.0541], ["Ga", 0.6663, 0.6657, 0.0537], ["Ga", 0.8341, 0.0009, 0.0535], ["Ga", 0.6689, 0.1671, 0.0538], ["Ga", 0.8346, 0.5003, 0.0535], ["Ga", 0.9993, 0.8333, 0.0538], ["Ga", 0.0002, 0.3343, 0.0528], ["N", 0.0, 0.5, 0.0671], ["N", 0.1667, 0.8333, 0.0671], ["N", 0.0, 0.0, 0.0671], ["N", 0.1667, 0.3333, 0.0671], ["N", 0.3333, 0.6667, 0.0671], ["N", 0.3333, 0.1667, 0.0671], ["N", 0.5, 0.5, 0.0671], ["N", 0.6667, 0.8333, 0.0671], ["N", 0.5, 0.0, 0.0671], ["N", 0.6667, 0.3333, 0.0671], ["N", 0.8333, 0.6667, 0.0671], ["N", 0.8333, 0.1667, 0.0671], ["Ga", 0.0, 0.5, 0.1076], ["Ga", 0.1667, 0.8333, 0.1076], ["Ga", 0.0, 0.0, 0.1076], ["Ga", 0.1667, 0.3333, 0.1076], ["Ga", 0.3333, 0.6667, 0.1076], ["Ga", 0.3333, 0.1667, 0.1076], ["Ga", 0.5, 0.5, 0.1076], ["Ga", 0.6667, 0.8333, 0.1076], ["Ga", 0.5, 0.0, 0.1076], ["Ga", 0.6667, 0.3333, 0.1076], ["Ga", 0.8333, 0.6667, 0.1076], ["Ga", 0.8333, 0.1667, 0.1076], ["N", 0.1667, 0.6667, 0.1209], ["N", 0.3333, 1.0, 0.1209], ["N", 0.1667, 0.1667, 0.1209], ["N", 0.3333, 0.5, 0.1209], ["N", 0.5, 0.8333, 0.1209], ["N", 0.5, 0.3333, 0.1209], ["N", 0.6667, 0.6667, 0.1209], ["N", 0.8333, 1.0, 0.1209], ["N", 0.6667, 0.1667, 0.1209], ["N", 0.8333, 0.5, 0.1209], ["N", 0.0, 0.8333, 0.1209], ["N", 1.0, 0.3333, 0.1209], ["Ga", 0.1667, 0.6667, 0.1615], ["Ga", 0.3333, 1.0, 0.1615], ["Ga", 0.1667, 0.1667, 0.1615], ["Ga", 0.3333, 0.5, 0.1615], ["Ga", 0.5, 0.8333, 0.1615], ["Ga", 0.5, 0.3333, 0.1615], ["Ga", 0.6667, 0.6667, 0.1615], ["Ga", 0.8333, 1.0, 0.1615], ["Ga", 0.6667, 0.1667, 0.1615], ["Ga", 0.8333, 0.5, 0.1615], ["Ga", 0.0, 0.8333, 0.1615], ["Ga", 1.0, 0.3333, 0.1615], ["N", 0.0, 0.5, 0.1747], ["N", 0.1667, 0.8333, 0.1747], ["N", 0.0, 0.0, 0.1747], ["N", 0.1667, 0.3333, 0.1747], ["N", 0.3333, 0.6667, 0.1747], ["N", 0.3333, 0.1667, 0.1747], ["N", 0.5, 0.5, 0.1747], ["N", 0.6667, 0.8333, 0.1747], ["N", 0.5, 0.0, 0.1747], ["N", 0.6667, 0.3333, 0.1747], ["N", 0.8333, 0.6667, 0.1747], ["N", 0.8333, 0.1667, 0.1747], ["Ga", 0.0, 0.5, 0.2153], ["Ga", 0.1667, 0.8333, 0.2153], ["Ga", 0.0, 0.0, 0.2153], ["Ga", 0.1667, 0.3333, 0.2153], ["Ga", 0.3333, 0.6667, 0.2153], ["Ga", 0.3333, 0.1667, 0.2153], ["Ga", 0.5, 0.5, 0.2153], ["Ga", 0.6667, 0.8333, 0.2153], ["Ga", 0.5, 0.0, 0.2153], ["Ga", 0.6667, 0.3333, 0.2153], ["Ga", 0.8333, 0.6667, 0.2153], ["Ga", 0.8333, 0.1667, 0.2153], ["N", 0.1667, 0.6667, 0.2285], ["N", 0.3333, 1.0, 0.2285], ["N", 0.1667, 0.1667, 0.2285], ["N", 0.3333, 0.5, 0.2285], ["N", 0.5, 0.8333, 0.2285], ["N", 0.5, 0.3333, 0.2285], ["N", 0.6667, 0.6667, 0.2285], ["N", 0.8333, 1.0, 0.2285], ["N", 0.6667, 0.1667, 0.2285], ["N", 0.8333, 0.5, 0.2285], ["N", 0.0, 0.8333, 0.2285], ["N", 1.0, 0.3333, 0.2285], ["H", 0.3333, 1.0, 0.2497], ["H", 0.1667, 0.1667, 0.2497], ["H", 0.3333, 0.5, 0.2497], ["H", 0.5, 0.8333, 0.2497], ["H", 0.6667, 0.6667, 0.2497], ["H", 0.6667, 0.1667, 0.2497], ["H", 0.8333, 0.5, 0.2497], ["H", 0.0, 0.8333, 0.2497], ["H", 1.0, 0.3333, 0.2497], ["Ga", 0.1113, 0.7909, 0.6861], ["O", 0.1658, 0.314, 0.621], ["O", 0.1724, 0.1665, 0.9239], ["O", 0.9703, 0.4705, 0.7121], ["O", 0.5413, 0.8759, 0.8244], ["O", 0.0604, 0.4467, 0.8061], ["O", 0.3445, 0.5728, 0.8336], ["O", 0.1708, 0.8597, 0.9646], ["Ga", 0.8193, 0.5405, 0.8608], ["O", 0.0529, 0.2911, 0.8596], ["Ga", 0.9818, 0.5612, 0.8016], ["Mg", 0.504, 0.1537, 0.7623], ["O", 0.8149, 0.4734, 0.8242], ["Mg", 0.6371, 0.0654, 0.8421], ["O", 0.7803, 0.6154, 0.6179], ["Ga", 0.1682, 0.0041, 0.9417], ["Mg", 0.9333, 0.0909, 0.8474], ["O", 0.6787, 0.9769, 0.765], ["O", 0.2812, 0.5339, 0.7688], ["O", 0.9248, 0.5741, 0.7669], ["O", 0.8475, 0.1743, 0.6186], ["O", 0.8441, 0.8345, 0.7643], ["Ga", 0.3871, 0.5145, 0.8005], ["Ga", 0.8, 0.5996, 0.6914], ["O", 0.926, 0.3077, 0.7643], ["Ga", 0.861, 0.412, 0.7445], ["O", 0.3904, 0.9574, 0.7797], ["Mg", 0.3016, 0.2083, 0.7884], ["O", 0.3584, 0.415, 0.9023], ["O", 0.3439, 0.008, 0.9194], ["Ga", 0.9867, 0.3922, 0.885], ["O", 0.9434, 0.6673, 0.6629], ["Ga", 0.971, 0.951, 0.6895], ["O", 0.6631, 0.821, 0.9618], ["O", 0.5848, 0.2035, 0.8497], ["Mg", 0.1819, 0.5193, 0.9395], ["Mg", 0.5965, 0.4337, 0.7523], ["O", 0.0898, 0.0752, 0.7156], ["O", 0.9003, 0.0795, 0.808], ["O", 0.7044, 0.3346, 0.6194], ["Ga", 0.5456, 0.7085, 0.6909], ["O", 0.6297, 0.4796, 0.8665], ["O", 0.8265, 0.4062, 0.8849], ["O", 0.3053, 0.2744, 0.6707], ["O", 0.3139, 0.1543, 0.6193], ["O", 0.6727, 0.3036, 0.7458], ["O", 0.0418, 0.041, 0.8722], ["O", 0.0165, 0.0149, 0.9617], ["Ga", 0.2086, 0.0089, 0.7305], ["O", 0.1123, 0.9471, 0.668], ["Ga", 0.6856, 0.1705, 0.6333], ["Ga", 0.1466, 0.5024, 0.6896], ["Mg", 0.1553, 0.2428, 0.8883], ["O", 0.9207, 0.0598, 0.6662], ["O", 0.3245, 0.6918, 0.6197], ["Ga", 0.4861, 0.1442, 0.9437], ["O", 0.7597, 0.4217, 0.6742], ["O", 0.5507, 0.712, 0.8745], ["Ga", 0.3301, 0.3187, 0.6352], ["O", 0.0722, 0.1887, 0.7624], ["Ga", 0.2009, 0.8937, 0.7902], ["Ga", 0.6386, 0.3005, 0.8171], ["Ga", 0.9694, 0.8726, 0.8881], ["O", 0.0956, 0.8684, 0.7583], ["O", 0.2396, 0.3375, 0.8058], ["Mg", 0.5026, 0.8365, 0.6366], ["Ga", 0.3304, 0.3897, 0.6983], ["Ga", 0.0277, 0.199, 0.7253], ["O", 0.8078, 0.6447, 0.9614], ["O", 0.712, 0.1575, 0.6698], ["O", 0.1835, 0.6727, 0.6722], ["O", 0.6326, 0.784, 0.6191], ["O", 0.956, 0.7239, 0.8665], ["Ga", 0.5116, 0.8426, 0.9507], ["Ga", 0.3381, 0.3284, 0.9385], ["Ga", 0.8205, 0.1441, 0.7837], ["Ga", 0.9988, 0.2111, 0.6421], ["O", 0.01, 0.0094, 0.6176], ["O", 0.1662, 0.3755, 0.7139], ["Ga", 0.1492, 0.9884, 0.6324], ["O", 0.2527, 0.9013, 0.7097], ["O", 0.5305, 0.2969, 0.9193], ["Ga", 0.6415, 0.4551, 0.9441], ["Ga", 0.7207, 0.8575, 0.7437], ["O", 0.7517, 0.0321, 0.8674], ["Ga", 0.116, 0.3612, 0.7779], ["O", 0.3356, 0.1507, 0.7514], ["O", 0.193, 0.3521, 0.961], ["O", 0.1223, 0.7356, 0.8134], ["O", 0.656, 0.6382, 0.6735], ["O", 0.7532, 0.5769, 0.7292], ["Mg", 0.6121, 0.3037, 0.8833], ["Ga", 0.08, 0.711, 0.9405], ["Ga", 0.7548, 0.0249, 0.6854], ["O", 0.0329, 0.5463, 0.9598], ["Ga", 0.6735, 0.8884, 0.891], ["O", 0.7907, 0.9034, 0.708], ["Mg", 0.1376, 0.7342, 0.8541], ["O", 0.0011, 0.5316, 0.6188], ["O", 0.8134, 0.8699, 0.9085], ["Ga", 0.914, 0.7277, 0.7465], ["O", 0.6591, 0.5935, 0.9187], ["O", 0.6698, 0.1461, 0.8023], ["O", 0.5363, 0.5658, 0.7784], ["O", 0.4827, 0.4791, 0.6204], ["O", 0.337, 0.1609, 0.962], ["O", 0.0612, 0.3422, 0.9142], ["Ga", 0.6452, 0.6401, 0.6353], ["Ga", 0.8422, 0.5091, 0.6395], ["Ga", 0.1629, 0.676, 0.6344], ["O", 0.0979, 0.5449, 0.8622], ["O", 0.3407, 0.8272, 0.866], ["O", 0.3559, 0.6786, 0.9617], ["O", 0.4867, 0.457, 0.9616], ["O", 0.5278, 0.8816, 0.9134], ["O", 0.8703, 0.17, 0.9602], ["O", 0.3598, 0.5655, 0.6855], ["Ga", 0.762, 0.7571, 0.9398], ["O", 0.5147, 0.0058, 0.9633], ["Ga", 0.4316, 0.5655, 0.7471], ["O", 0.169, 0.0281, 0.8043], ["Ga", 0.4353, 0.7444, 0.8503], ["Mg", 0.9999, 0.0036, 0.7842], ["Ga", 0.5369, 0.942, 0.7903], ["Ga", 0.1503, 0.4478, 0.8376], ["Ga", 0.852, 0.3219, 0.6875], ["O", 0.8592, 0.1764, 0.7118], ["O", 0.1711, 0.839, 0.6188], ["O", 0.0139, 0.3616, 0.6649], ["Ga", 0.5352, 0.5422, 0.8888], ["O", 0.4462, 0.4321, 0.7278], ["O", 0.5833, 0.8694, 0.6734], ["O", 0.2001, 0.6898, 0.9168], ["O", 0.5363, 0.0115, 0.6192], ["Ga", 0.3467, 0.8574, 0.9039], ["O", 0.5426, 0.7324, 0.7297], ["O", 0.6521, 0.3129, 0.9634], ["O", 0.9562, 0.7834, 0.7077], ["O", 0.5171, 0.2976, 0.7919], ["Ga", 0.0282, 0.1901, 0.9449], ["O", 0.0393, 0.8381, 0.9205]]}, "structure_after_r2scan": {"lattice_angstrom": [[9.567, 5.524, 0.0], [-9.567, 5.524, 0.0], [0.0, 0.0, 48.256]], "sites_fractional": [["Ga", 0.9957, 0.5006, 0.5811], ["Ga", 0.1637, 0.8317, 0.5807], ["Ga", 0.9962, 0.999, 0.5809], ["Ga", 0.161, 0.3291, 0.582], ["Ga", 0.3291, 0.6668, 0.5823], ["Ga", 0.3286, 0.163, 0.581], ["Ga", 0.4944, 0.4956, 0.5813], ["Ga", 0.6611, 0.8269, 0.5818], ["Ga", 0.4999, 0.0, 0.581], ["Ga", 0.668, 0.3341, 0.5813], ["Ga", 0.8262, 0.6617, 0.581], ["Ga", 0.833, 0.1649, 0.5805], ["N", 0.1636, 0.6655, 0.5679], ["N", 0.3319, 0.9986, 0.5682], ["N", 0.1645, 0.1667, 0.5672], ["N", 0.3282, 0.4984, 0.5692], ["N", 0.4966, 0.8312, 0.5682], ["N", 0.4979, 0.3302, 0.5688], ["N", 0.6604, 0.6615, 0.5676], ["N", 0.8272, 0.9952, 0.5682], ["N", 0.6666, 0.1668, 0.5677], ["N", 0.831, 0.4993, 0.5673], ["N", 0.9947, 0.8291, 0.5684], ["N", 0.9989, 0.3347, 0.5685], ["Ga", 0.1666, 0.6666, 0.5277], ["Ga", 0.3335, 0.0, 0.5277], ["Ga", 0.1666, 0.167, 0.5275], ["Ga", 0.3324, 0.4999, 0.5283], ["Ga", 0.4997, 0.833, 0.5279], ["Ga", 0.5, 0.333, 0.528], ["Ga", 0.666, 0.6662, 0.5276], ["Ga", 0.8323, 0.999, 0.5278], ["Ga", 0.6667, 0.1668, 0.5276], ["Ga", 0.8332, 0.5001, 0.5274], ["Ga", 0.9991, 0.8326, 0.5279], ["Ga", 0.0004, 0.3339, 0.5278], ["N", 0.0, 0.5, 0.5143], ["N", 0.1667, 0.8333, 0.5143], ["N", 0.0, 0.0, 0.5143], ["N", 0.1667, 0.3333, 0.5143], ["N", 0.3333, 0.6667, 0.5143], ["N", 0.3333, 0.1667, 0.5143], ["N", 0.5, 0.5, 0.5143], ["N", 0.6667, 0.8333, 0.5143], ["N", 0.5, 0.0, 0.5143], ["N", 0.6667, 0.3333, 0.5143], ["N", 0.8333, 0.6667, 0.5143], ["N", 0.8333, 0.1667, 0.5143], ["Ga", 0.0, 0.5, 0.4738], ["Ga", 0.1667, 0.8333, 0.4738], ["Ga", 0.0, 0.0, 0.4738], ["Ga", 0.1667, 0.3333, 0.4738], ["Ga", 0.3333, 0.6667, 0.4738], ["Ga", 0.3333, 0.1667, 0.4738], ["Ga", 0.5, 0.5, 0.4738], ["Ga", 0.6667, 0.8333, 0.4738], ["Ga", 0.5, 0.0, 0.4738], ["Ga", 0.6667, 0.3333, 0.4738], ["Ga", 0.8333, 0.6667, 0.4738], ["Ga", 0.8333, 0.1667, 0.4738], ["N", 0.1667, 0.6667, 0.4605], ["N", 0.3333, 1.0, 0.4605], ["N", 0.1667, 0.1667, 0.4605], ["N", 0.3333, 0.5, 0.4605], ["N", 0.5, 0.8333, 0.4605], ["N", 0.5, 0.3333, 0.4605], ["N", 0.6667, 0.6667, 0.4605], ["N", 0.8333, 1.0, 0.4605], ["N", 0.6667, 0.1667, 0.4605], ["N", 0.8333, 0.5, 0.4605], ["N", 0.0, 0.8333, 0.4605], ["N", 1.0, 0.3333, 0.4605], ["Ga", 0.1667, 0.6667, 0.42], ["Ga", 0.3333, 1.0, 0.42], ["Ga", 0.1667, 0.1667, 0.42], ["Ga", 0.3333, 0.5, 0.42], ["Ga", 0.5, 0.8333, 0.42], ["Ga", 0.5, 0.3333, 0.42], ["Ga", 0.6667, 0.6667, 0.42], ["Ga", 0.8333, 1.0, 0.42], ["Ga", 0.6667, 0.1667, 0.42], ["Ga", 0.8333, 0.5, 0.42], ["Ga", 0.0, 0.8333, 0.42], ["Ga", 1.0, 0.3333, 0.42], ["N", 0.0, 0.5, 0.4067], ["N", 0.1667, 0.8333, 0.4067], ["N", 0.0, 0.0, 0.4067], ["N", 0.1667, 0.3333, 0.4067], ["N", 0.3333, 0.6667, 0.4067], ["N", 0.3333, 0.1667, 0.4067], ["N", 0.5, 0.5, 0.4067], ["N", 0.6667, 0.8333, 0.4067], ["N", 0.5, 0.0, 0.4067], ["N", 0.6667, 0.3333, 0.4067], ["N", 0.8333, 0.6667, 0.4067], ["N", 0.8333, 0.1667, 0.4067], ["Ga", 0.0, 0.5, 0.3661], ["Ga", 0.1667, 0.8333, 0.3661], ["Ga", 0.0, 0.0, 0.3661], ["Ga", 0.1667, 0.3333, 0.3661], ["Ga", 0.3333, 0.6667, 0.3661], ["Ga", 0.3333, 0.1667, 0.3661], ["Ga", 0.5, 0.5, 0.3661], ["Ga", 0.6667, 0.8333, 0.3661], ["Ga", 0.5, 0.0, 0.3661], ["Ga", 0.6667, 0.3333, 0.3661], ["Ga", 0.8333, 0.6667, 0.3661], ["Ga", 0.8333, 0.1667, 0.3661], ["N", 0.1667, 0.6667, 0.3529], ["N", 0.3333, 1.0, 0.3529], ["N", 0.1667, 0.1667, 0.3529], ["N", 0.3333, 0.5, 0.3529], ["N", 0.5, 0.8333, 0.3529], ["N", 0.5, 0.3333, 0.3529], ["N", 0.6667, 0.6667, 0.3529], ["N", 0.8333, 1.0, 0.3529], ["N", 0.6667, 0.1667, 0.3529], ["N", 0.8333, 0.5, 0.3529], ["N", 0.0, 0.8333, 0.3529], ["N", 1.0, 0.3333, 0.3529], ["H", 0.3333, 1.0, 0.3317], ["H", 0.1667, 0.1667, 0.3317], ["H", 0.3333, 0.5, 0.3317], ["H", 0.5, 0.8333, 0.3317], ["H", 0.6667, 0.6667, 0.3317], ["H", 0.6667, 0.1667, 0.3317], ["H", 0.8333, 0.5, 0.3317], ["H", 0.0, 0.8333, 0.3317], ["H", 1.0, 0.3333, 0.3317], ["Ga", 0.0045, 0.5073, 0.9977], ["Ga", 0.1702, 0.8377, 0.002], ["Ga", 0.0019, 0.0017, 0.9999], ["Ga", 0.1725, 0.3389, 0.0002], ["Ga", 0.3368, 0.6692, 0.0002], ["Ga", 0.3355, 0.1685, 0.0013], ["Ga", 0.4979, 0.4956, 0.9998], ["Ga", 0.6717, 0.8338, 0.0012], ["Ga", 0.5053, 0.0053, 0.0021], ["Ga", 0.6695, 0.3313, 0.0008], ["Ga", 0.833, 0.6653, 0.0001], ["Ga", 0.8406, 0.169, 0.9975], ["N", 0.1708, 0.6703, 0.0134], ["N", 0.3377, 0.0038, 0.0144], ["N", 0.1691, 0.17, 0.0134], ["N", 0.3374, 0.5034, 0.0135], ["N", 0.5046, 0.8362, 0.0133], ["N", 0.5027, 0.3331, 0.0141], ["N", 0.6653, 0.6636, 0.0131], ["N", 0.8361, 0.0011, 0.0133], ["N", 0.6753, 0.1687, 0.0134], ["N", 0.8365, 0.5009, 0.0126], ["N", 0.9985, 0.8331, 0.0134], ["N", 0.0051, 0.3403, 0.012], ["Ga", 0.1667, 0.6663, 0.0537], ["Ga", 0.3339, 0.0007, 0.0544], ["Ga", 0.1668, 0.1672, 0.0538], ["Ga", 0.3338, 0.5002, 0.0538], ["Ga", 0.5004, 0.8334, 0.0539], ["Ga", 0.5004, 0.3334, 0.0541], ["Ga", 0.6663, 0.6659, 0.0537], ["Ga", 0.834, 0.0009, 0.0536], ["Ga", 0.6689, 0.1674, 0.0537], ["Ga", 0.8344, 0.5002, 0.0534], ["Ga", 0.9991, 0.8334, 0.0538], ["Ga", 0.0004, 0.3345, 0.0528], ["N", 0.0, 0.5, 0.0671], ["N", 0.1667, 0.8333, 0.0671], ["N", 0.0, 0.0, 0.0671], ["N", 0.1667, 0.3333, 0.0671], ["N", 0.3333, 0.6667, 0.0671], ["N", 0.3333, 0.1667, 0.0671], ["N", 0.5, 0.5, 0.0671], ["N", 0.6667, 0.8333, 0.0671], ["N", 0.5, 0.0, 0.0671], ["N", 0.6667, 0.3333, 0.0671], ["N", 0.8333, 0.6667, 0.0671], ["N", 0.8333, 0.1667, 0.0671], ["Ga", 0.0, 0.5, 0.1076], ["Ga", 0.1667, 0.8333, 0.1076], ["Ga", 0.0, 0.0, 0.1076], ["Ga", 0.1667, 0.3333, 0.1076], ["Ga", 0.3333, 0.6667, 0.1076], ["Ga", 0.3333, 0.1667, 0.1076], ["Ga", 0.5, 0.5, 0.1076], ["Ga", 0.6667, 0.8333, 0.1076], ["Ga", 0.5, 0.0, 0.1076], ["Ga", 0.6667, 0.3333, 0.1076], ["Ga", 0.8333, 0.6667, 0.1076], ["Ga", 0.8333, 0.1667, 0.1076], ["N", 0.1667, 0.6667, 0.1209], ["N", 0.3333, 1.0, 0.1209], ["N", 0.1667, 0.1667, 0.1209], ["N", 0.3333, 0.5, 0.1209], ["N", 0.5, 0.8333, 0.1209], ["N", 0.5, 0.3333, 0.1209], ["N", 0.6667, 0.6667, 0.1209], ["N", 0.8333, 1.0, 0.1209], ["N", 0.6667, 0.1667, 0.1209], ["N", 0.8333, 0.5, 0.1209], ["N", 0.0, 0.8333, 0.1209], ["N", 1.0, 0.3333, 0.1209], ["Ga", 0.1667, 0.6667, 0.1615], ["Ga", 0.3333, 1.0, 0.1615], ["Ga", 0.1667, 0.1667, 0.1615], ["Ga", 0.3333, 0.5, 0.1615], ["Ga", 0.5, 0.8333, 0.1615], ["Ga", 0.5, 0.3333, 0.1615], ["Ga", 0.6667, 0.6667, 0.1615], ["Ga", 0.8333, 1.0, 0.1615], ["Ga", 0.6667, 0.1667, 0.1615], ["Ga", 0.8333, 0.5, 0.1615], ["Ga", 0.0, 0.8333, 0.1615], ["Ga", 1.0, 0.3333, 0.1615], ["N", 0.0, 0.5, 0.1747], ["N", 0.1667, 0.8333, 0.1747], ["N", 0.0, 0.0, 0.1747], ["N", 0.1667, 0.3333, 0.1747], ["N", 0.3333, 0.6667, 0.1747], ["N", 0.3333, 0.1667, 0.1747], ["N", 0.5, 0.5, 0.1747], ["N", 0.6667, 0.8333, 0.1747], ["N", 0.5, 0.0, 0.1747], ["N", 0.6667, 0.3333, 0.1747], ["N", 0.8333, 0.6667, 0.1747], ["N", 0.8333, 0.1667, 0.1747], ["Ga", 0.0, 0.5, 0.2153], ["Ga", 0.1667, 0.8333, 0.2153], ["Ga", 0.0, 0.0, 0.2153], ["Ga", 0.1667, 0.3333, 0.2153], ["Ga", 0.3333, 0.6667, 0.2153], ["Ga", 0.3333, 0.1667, 0.2153], ["Ga", 0.5, 0.5, 0.2153], ["Ga", 0.6667, 0.8333, 0.2153], ["Ga", 0.5, 0.0, 0.2153], ["Ga", 0.6667, 0.3333, 0.2153], ["Ga", 0.8333, 0.6667, 0.2153], ["Ga", 0.8333, 0.1667, 0.2153], ["N", 0.1667, 0.6667, 0.2285], ["N", 0.3333, 1.0, 0.2285], ["N", 0.1667, 0.1667, 0.2285], ["N", 0.3333, 0.5, 0.2285], ["N", 0.5, 0.8333, 0.2285], ["N", 0.5, 0.3333, 0.2285], ["N", 0.6667, 0.6667, 0.2285], ["N", 0.8333, 1.0, 0.2285], ["N", 0.6667, 0.1667, 0.2285], ["N", 0.8333, 0.5, 0.2285], ["N", 0.0, 0.8333, 0.2285], ["N", 1.0, 0.3333, 0.2285], ["H", 0.3333, 1.0, 0.2497], ["H", 0.1667, 0.1667, 0.2497], ["H", 0.3333, 0.5, 0.2497], ["H", 0.5, 0.8333, 0.2497], ["H", 0.6667, 0.6667, 0.2497], ["H", 0.6667, 0.1667, 0.2497], ["H", 0.8333, 0.5, 0.2497], ["H", 0.0, 0.8333, 0.2497], ["H", 1.0, 0.3333, 0.2497], ["Ga", 0.0993, 0.792, 0.6875], ["O", 0.1573, 0.3148, 0.6211], ["O", 0.1716, 0.1677, 0.9239], ["O", 0.9524, 0.4699, 0.7124], ["O", 0.5333, 0.8736, 0.8243], ["O", 0.0523, 0.4486, 0.8073], ["O", 0.3332, 0.5677, 0.8337], ["O", 0.1696, 0.8609, 0.9646], ["Ga", 0.8111, 0.5377, 0.8616], ["O", 0.0441, 0.2909, 0.8605], ["Ga", 0.9692, 0.558, 0.8019], ["Mg", 0.4891, 0.1539, 0.7639], ["O", 0.8064, 0.4694, 0.8252], ["Mg", 0.6426, 0.0647, 0.8413], ["O", 0.7722, 0.6147, 0.6181], ["Ga", 0.1635, 0.0048, 0.942], ["Mg", 0.9288, 0.0905, 0.8483], ["O", 0.6658, 0.9747, 0.7647], ["O", 0.2628, 0.5281, 0.7685], ["O", 0.9111, 0.5768, 0.7676], ["O", 0.8416, 0.1754, 0.6188], ["O", 0.8238, 0.8264, 0.7652], ["Ga", 0.3675, 0.507, 0.8], ["Ga", 0.7871, 0.5979, 0.6917], ["O", 0.9073, 0.3187, 0.7665], ["Ga", 0.8411, 0.4145, 0.7449], ["O", 0.3772, 0.9563, 0.7813], ["Mg", 0.2934, 0.2022, 0.7927], ["O", 0.3527, 0.4186, 0.9024], ["O", 0.3461, 0.0096, 0.9188], ["Ga", 0.9763, 0.3891, 0.8863], ["O", 0.9313, 0.666, 0.6639], ["Ga", 0.9626, 0.954, 0.6905], ["O", 0.6605, 0.8217, 0.9619], ["O", 0.5841, 0.1974, 0.8509], ["Mg", 0.1822, 0.5205, 0.9396], ["Mg", 0.5781, 0.4331, 0.7519], ["O", 0.081, 0.0812, 0.7167], ["O", 0.8762, 0.0679, 0.8101], ["O", 0.6999, 0.3352, 0.6192], ["Ga", 0.527, 0.7009, 0.6908], ["O", 0.6208, 0.4749, 0.867], ["O", 0.8175, 0.4053, 0.8865], ["O", 0.2847, 0.2699, 0.6706], ["O", 0.3079, 0.1558, 0.6196], ["O", 0.6528, 0.3035, 0.7462], ["O", 0.0384, 0.0422, 0.873], ["O", 0.0145, 0.0165, 0.9619], ["Ga", 0.1944, 0.0106, 0.7327], ["O", 0.1013, 0.9464, 0.6688], ["Ga", 0.6783, 0.1703, 0.633], ["Ga", 0.1279, 0.5008, 0.6908], ["Mg", 0.1508, 0.2442, 0.8886], ["O", 0.9122, 0.0632, 0.6671], ["O", 0.3172, 0.6922, 0.6201], ["Ga", 0.4812, 0.1432, 0.9438], ["O", 0.7441, 0.4195, 0.674], ["O", 0.5459, 0.7105, 0.8741], ["Ga", 0.321, 0.3188, 0.6355], ["O", 0.0155, 0.171, 0.7637], ["Ga", 0.1873, 0.8918, 0.7915], ["Ga", 0.6321, 0.2947, 0.8182], ["Ga", 0.9645, 0.8727, 0.8885], ["O", 0.0787, 0.8708, 0.7602], ["O", 0.2205, 0.3285, 0.8043], ["Mg", 0.4961, 0.8368, 0.6367], ["Ga", 0.3074, 0.3823, 0.6986], ["Ga", 0.0039, 0.1933, 0.7254], ["O", 0.8048, 0.645, 0.9614], ["O", 0.6989, 0.1543, 0.6695], ["O", 0.1717, 0.6743, 0.6735], ["O", 0.6239, 0.7816, 0.619], ["O", 0.9462, 0.7224, 0.867], ["Ga", 0.5087, 0.8428, 0.9508], ["Ga", 0.3404, 0.328, 0.9375], ["Ga", 0.8177, 0.1404, 0.7822], ["Ga", 0.991, 0.2146, 0.643], ["O", 0.005, 0.0088, 0.618], ["O", 0.1456, 0.3706, 0.7149], ["Ga", 0.1441, 0.9898, 0.6333], ["O", 0.2375, 0.9029, 0.7117], ["O", 0.5165, 0.2979, 0.9199], ["Ga", 0.6383, 0.4566, 0.9441], ["Ga", 0.7055, 0.8543, 0.7439], ["O", 0.7485, 0.0312, 0.8684], ["Ga", 0.0958, 0.3586, 0.778], ["O", 0.3184, 0.1514, 0.7544], ["O", 0.1924, 0.3534, 0.9612], ["O", 0.1094, 0.7318, 0.8141], ["O", 0.6422, 0.6351, 0.6738], ["O", 0.7401, 0.573, 0.7293], ["Mg", 0.6026, 0.2994, 0.8839], ["Ga", 0.0795, 0.7123, 0.9406], ["Ga", 0.7414, 0.023, 0.6858], ["O", 0.0316, 0.5473, 0.9599], ["Ga", 0.6681, 0.885, 0.8911], ["O", 0.7836, 0.9086, 0.709], ["Mg", 0.1283, 0.7327, 0.8545], ["O", 0.9953, 0.5363, 0.6191], ["O", 0.8087, 0.8685, 0.9087], ["Ga", 0.8992, 0.7265, 0.7473], ["O", 0.6538, 0.5939, 0.9187], ["O", 0.662, 0.1442, 0.8018], ["O", 0.517, 0.5573, 0.778], ["O", 0.4749, 0.4773, 0.6205], ["O", 0.3332, 0.1581, 0.9623], ["O", 0.0553, 0.3405, 0.915], ["Ga", 0.6364, 0.6383, 0.6356], ["Ga", 0.8344, 0.5097, 0.6399], ["Ga", 0.1569, 0.678, 0.6354], ["O", 0.0858, 0.5438, 0.8638], ["O", 0.3318, 0.8212, 0.8661], ["O", 0.3543, 0.6789, 0.962], ["O", 0.4843, 0.457, 0.9618], ["O", 0.5231, 0.8772, 0.9134], ["O", 0.8692, 0.1709, 0.9606], ["O", 0.3407, 0.56, 0.6858], ["Ga", 0.7573, 0.7562, 0.9399], ["O", 0.5123, 0.0061, 0.9633], ["Ga", 0.4137, 0.5612, 0.7468], ["O", 0.1514, 0.0223, 0.8067], ["Ga", 0.4287, 0.7414, 0.8499], ["Mg", 0.9794, 0.9919, 0.7862], ["Ga", 0.5289, 0.946, 0.7908], ["Ga", 0.1388, 0.4496, 0.839], ["Ga", 0.8344, 0.32, 0.6878], ["O", 0.8383, 0.1762, 0.7122], ["O", 0.1672, 0.8414, 0.6195], ["O", 0.9995, 0.3627, 0.6654], ["Ga", 0.5296, 0.5421, 0.8887], ["O", 0.428, 0.4281, 0.7272], ["O", 0.5714, 0.865, 0.6738], ["O", 0.1992, 0.6899, 0.9172], ["O", 0.5311, 0.0106, 0.6188], ["Ga", 0.3444, 0.8563, 0.9037], ["O", 0.53, 0.7266, 0.7294], ["O", 0.6487, 0.3129, 0.9629], ["O", 0.9435, 0.7845, 0.7087], ["O", 0.5034, 0.291, 0.7949], ["Ga", 0.028, 0.1947, 0.945], ["O", 0.0388, 0.8395, 0.9204]]}, "definitions": "The barrier for holes is the channel's valence edge less the insulator's, and that for electrons is the insulator's conduction edge less the channel's. By our own rule, the glass's valence edge passes over one filled level for every 20 anions, which in oxides usually puts it 0.2 to 0.7 eV under the highest, and with nitrogen can put it further. Its conduction edge passes over up to as many empty levels that are spread over fewer than ten atoms.", "run_times": ["r²SCAN and HSE06 on the channel's crystal (4 atoms): 11 s on 16 vCPUs (Intel Xeon).", "melt, quench and vibrations of the glass with PET-MAD, 6 runs (120 atoms): 1,311 to 3,586 s each on 4 vCPUs (AMD EPYC, Intel Xeon).", "r²SCAN relaxation of the glass in the DFT code, 6 runs (120 atoms): 123 to 498 s each on 16 vCPUs (AMD EPYC, Intel Xeon).", "levels of the glass in the DFT code, once with HSE06 and twice with dielectric-dependent PBE0, 6 runs (120 atoms): 364 to 600 s each on 16 vCPUs (AMD EPYC).", "melt and quench of the insulator on the channel with PET-MAD, 10 runs (309 atoms): 1,534 to 2,349 s each on 16 vCPUs (AMD EPYC).", "r²SCAN relaxation of the stack in the DFT code, 10 runs (399 atoms): 363 to 916 s each on 16 vCPUs (Intel Xeon)."]}